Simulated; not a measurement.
{"material": "amorphous SiO₂/largely crystalline HfO₂ with an oxide layer of 50% Ba and 50% Ga", "family": "dipole layers between amorphous silica and largely crystalline hafnia", "design": {"dopant": "Ga", "codopant": "Ba", "share": 50}, "added_cations_1e14_per_cm2": {"Ba": 3.63, "Ga": 3.63}, "method": "Learned potentials made this structure. NEP89 quenched the two films, and PET-MAD relaxed them, and then, with every mass set to 25 u, melted the middle of the stack at 5000 K, held it at 3200 K for 4.5 ps, cooled it to 1400 K in 9 ps and then to 100 K, and relaxed it. r²SCAN at 500 eV (PAW, Γ point, dipole correction) then relaxed it for up to 12 steps, towards 0.12 eV/Å. Atoms tagged 0 stayed where the potentials put them, and those tagged 2 moved as one body. The undoped stacks' and crystalline oxides' values were calculated beforehand in the DFT code, with the same PAW files. A threshold shift is the vacuum step of a blank, which is the same stack with a layer of HfO₂, less this stack's.", "check_against_measurements": "This method missed its check: for six elements, differences between mean shifts were 0.32 V off, where 0.25 was allowed and predicting no change gives 0.44. That supports a large change's direction, and not its size. The other quantities are unchecked. No measured shift was compared for Ba. No measured shift was compared for Ga.", "limits": "There is no silicon channel, gate metal or fixed charge, and the layer was put at the interface by hand. The potentials have no explicit long-range electrostatics. PET-MAD's energies favour large dipoles more than r²SCAN's do, so it probably exaggerates differences between layers. The slab's free faces can set its gap. The melt's height is fixed by an assumed volume for each oxide, which the added thickness mostly repeats.", "note": "This is one small glass. Its step scatters from glass to glass by 0.6 to 1.2 V, depending on the layer, so only the mean of many is a prediction. A state's shares are as the DFT code divides it among the atoms, and another division would give other shares.", "zero_of_the_shifts": "The blank only adds HfO₂ to HfO₂, which should shift nothing, yet its vacuum step lies 0.26 ± 0.05 V from that of the stack with no layer, for an unknown cause. So the zero of these shifts is unsure by about that much, and those from the blank were mostly more negative than the measured ones.", "threshold_shift_of_all_cells_V": {"mean": -0.695, "standard_error": 0.082, "cells": 128, "mean_from_the_stack_with_no_layer": -0.43}, "r2SCAN": {"vacuum_step_hafnia_less_silica_eV": -1.891, "slab_gap_eV": 3.872, "highest_filled_state_shares": {"O": 0.93, "Si": 0.04, "Hf": 0.01, "Ga": 0.0, "Ba": 0.02}, "lowest_empty_state_shares": {"O": 0.41, "Si": 0.0, "Hf": 0.58, "Ga": 0.01, "Ba": 0.0}, "threshold_shift_V": 0.788, "largest_force_left_eV_per_angstrom": 0.097, "dopants": {"Ba": {"effective_coordination_number": 4.74, "oxygen_bond_angstrom": 2.674, "share_of_its_oxygens_on_Si": 0.83, "share_of_its_oxygens_on_Hf": 0.22}, "Ga": {"effective_coordination_number": 3.9, "oxygen_bond_angstrom": 1.849, "share_of_its_oxygens_on_Si": 0.64, "share_of_its_oxygens_on_Hf": 0.36}}, "Si_O_Si_bridges": 39, "oxygens_on_one_Si": 18, "O_O_bonds": 0}, "structure_from_the_learned_potentials": {"cell_angstrom": [10.5, 10.5, 29.0], "elements": "O Si O Si O O Si Si O Si O Si O O O O Si O O O O Si Si O O O Si O O O O O Si O O O O Si O O O O Si O O Si Si Si O O O Si O O Si O O O O O O Si Si O O O O O Si Si Si Si O O O O O Hf O Hf O Hf O O O O Hf O O O Hf O O O Hf Hf O O O O O Hf O O O Hf O O O O O Hf Hf Hf Hf Hf Hf O O Hf O O O O Hf Hf O Hf O O Hf O Hf O O O O Hf Hf Hf O O O O O O O Ga Ga O O Ga O Ba Ba Ba Ba O O O O Ga", "tags": "110001111000001110101000011001101010100010010100000011001001111111111100121211121111221212211211111221221222122112122122212212122222111122121211111111111111111111", "positions_angstrom": [[0.439, 9.06, 14.037], [8.561, 4.154, 13.259], [5.775, 4.204, 5.473], [0.482, 7.724, 6.116], [7.397, 4.171, 7.483], [3.068, 3.815, 9.927], [5.546, 10.386, 10.855], [4.337, 7.761, 11.703], [2.35, 2.649, 12.629], [7.151, 4.893, 6.036], [1.87, 5.605, 8.352], [2.647, 4.184, 8.362], [4.549, 8.046, 6.374], [10.038, 4.964, 7.348], [6.865, 2.616, 9.573], [7.069, 5.133, 10.15], [6.342, 6.499, 9.767], [0.224, 9.252, 5.572], [7.498, 7.671, 9.697], [6.677, 8.81, 7.487], [7.42, 3.502, 12.214], [1.114, 0.074, 6.025], [10.056, 5.0, 5.717], [2.691, 8.866, 8.277], [0.391, 0.531, 7.393], [5.714, 8.992, 16.273], [2.076, 3.403, 11.167], [0.072, 7.45, 7.692], [1.223, 1.496, 5.243], [10.246, 6.24, 9.849], [9.709, 9.951, 16.266], [8.544, 4.627, 5.212], [2.893, 9.484, 9.743], [0.797, 4.043, 5.236], [1.225, 2.291, 10.365], [3.434, 2.932, 5.528], [6.792, 10.147, 9.803], [5.918, 7.465, 7.005], [4.088, 4.281, 7.627], [10.306, 6.548, 5.234], [7.823, 8.327, 14.709], [8.363, 1.619, 7.578], [0.286, 5.98, 8.372], [5.842, 1.036, 11.889], [2.669, 10.062, 6.078], [7.586, 3.665, 10.576], [9.507, 0.617, 8.2], [7.537, 9.067, 8.833], [5.611, 6.534, 8.298], [2.092, 7.518, 6.064], [8.942, 9.605, 8.305], [4.738, 3.371, 6.43], [9.232, 5.46, 12.57], [9.711, 0.93, 9.756], [7.131, 2.637, 7.967], [1.788, 3.089, 7.49], [7.738, 4.589, 14.597], [5.706, 2.26, 7.201], [6.842, 6.506, 6.068], [5.026, 4.974, 14.197], [4.153, 10.48, 9.943], [0.526, 0.887, 10.657], [6.259, 5.067, 15.166], [5.205, 6.647, 10.909], [1.279, 4.732, 11.591], [3.087, 8.19, 10.695], [5.353, 9.035, 11.791], [1.488, 10.136, 10.243], [0.591, 9.862, 15.384], [7.006, 8.007, 15.993], [1.808, 2.898, 5.852], [3.081, 8.616, 6.712], [5.756, 8.007, 19.557], [2.158, 9.008, 23.784], [1.673, 3.443, 16.661], [5.658, 9.006, 23.78], [3.77, 8.263, 18.026], [0.408, 6.9, 19.653], [9.057, 7.993, 19.744], [3.909, 2.608, 23.346], [4.002, 3.046, 18.17], [3.924, 1.643, 19.652], [0.662, 0.833, 17.916], [1.914, 9.454, 16.25], [3.911, 4.078, 21.955], [7.41, 4.076, 21.964], [5.671, 4.159, 18.463], [2.167, 6.565, 23.728], [2.216, 5.51, 20.081], [0.408, 4.08, 21.967], [7.408, 2.604, 23.35], [2.162, 8.008, 19.881], [7.334, 0.096, 18.154], [9.158, 6.564, 23.735], [3.881, 6.889, 19.618], [0.438, 1.548, 19.761], [9.332, 2.773, 19.692], [6.298, 6.516, 15.904], [0.381, 5.352, 18.229], [2.162, 3.756, 23.776], [7.412, 1.351, 21.764], [5.5, 9.53, 18.209], [3.917, 6.606, 21.77], [0.401, 1.354, 21.769], [7.461, 5.394, 18.225], [5.661, 5.195, 22.252], [0.406, 9.326, 21.97], [7.411, 6.604, 21.773], [5.7, 2.736, 19.967], [3.907, 9.326, 21.963], [9.156, 3.755, 23.784], [9.124, 4.284, 18.419], [2.328, 4.272, 18.306], [3.91, 7.857, 23.357], [2.171, 9.49, 18.314], [0.408, 7.859, 23.363], [9.158, 5.196, 22.26], [2.13, 0.221, 20.09], [5.66, 1.312, 23.716], [7.408, 7.856, 23.36], [3.907, 1.351, 21.764], [9.219, 0.202, 19.982], [7.41, 9.323, 21.966], [5.66, 6.562, 23.729], [9.128, 9.441, 18.142], [0.407, 2.608, 23.354], [5.638, 0.232, 20.088], [5.659, 10.44, 22.247], [0.41, 6.607, 21.778], [9.156, 9.007, 23.788], [2.157, 10.443, 22.253], [5.656, 3.754, 23.777], [7.432, 6.836, 19.638], [3.912, 0.303, 18.138], [2.023, 2.796, 19.685], [9.16, 5.486, 20.155], [2.157, 1.316, 23.721], [9.157, 10.443, 22.254], [7.378, 1.467, 19.655], [2.161, 5.196, 22.254], [3.93, 5.572, 18.024], [9.154, 1.313, 23.727], [0.093, 0.736, 12.198], [5.622, 5.492, 20.089], [9.381, 3.047, 16.695], [6.092, 3.941, 16.358], [0.81, 1.082, 14.985], [0.483, 2.114, 16.509], [10.055, 4.9, 11.03], [9.164, 3.546, 10.291], [7.743, 8.037, 17.519], [7.576, 2.613, 16.245], [7.33, 2.828, 18.132], [0.923, 7.54, 12.194], [3.683, 7.246, 15.48], [8.097, 10.406, 13.438], [4.905, 2.43, 13.742], [0.413, 8.42, 18.203], [9.703, 3.061, 13.634], [7.026, 1.521, 15.008], [3.548, 7.382, 13.019], [0.69, 2.032, 13.351]]}, "structure_after_r2SCAN": {"cell_angstrom": [10.5, 10.5, 29.0], "elements": "O Si O Si O O Si Si O Si O Si O O O O Si O O O O Si Si O O O Si O O O O O Si O O O O Si O O O O Si O O Si Si Si O O O Si O O Si O O O O O O Si Si O O O O O Si Si Si Si O O O O O Hf O Hf O Hf O O O O Hf O O O Hf O O O Hf Hf O O O O O Hf O O O Hf O O O O O Hf Hf Hf Hf Hf Hf O O Hf O O O O Hf Hf O Hf O O Hf O Hf O O O O Hf Hf Hf O O O O O O O Ga Ga O O Ga O Ba Ba Ba Ba O O O O Ga", "tags": "110001111000001110101000011001101010100010010100000011001001111111111100121211121111221212211211111221221222122112122122212212122222111122121211111111111111111111", "positions_angstrom": [[0.979, 9.1, 14.099], [8.724, 4.142, 13.237], [5.775, 4.204, 5.473], [0.482, 7.724, 6.116], [7.397, 4.171, 7.483], [3.109, 3.791, 9.903], [5.567, 10.385, 10.87], [4.362, 7.753, 11.686], [2.5, 2.649, 12.591], [7.151, 4.893, 6.036], [1.87, 5.605, 8.352], [2.647, 4.184, 8.362], [4.549, 8.046, 6.374], [10.038, 4.964, 7.348], [6.898, 2.626, 9.581], [7.096, 5.135, 10.167], [6.362, 6.49, 9.755], [0.224, 9.252, 5.572], [7.511, 7.665, 9.682], [6.677, 8.81, 7.487], [7.54, 3.506, 12.221], [1.114, 0.074, 6.025], [10.056, 5.0, 5.717], [2.691, 8.866, 8.277], [0.391, 0.531, 7.393], [6.168, 9.126, 16.309], [2.143, 3.397, 11.153], [0.072, 7.45, 7.692], [1.223, 1.496, 5.243], [10.265, 6.247, 9.851], [10.125, 10.004, 16.278], [8.544, 4.627, 5.212], [2.914, 9.487, 9.738], [0.797, 4.043, 5.236], [1.225, 2.309, 10.396], [3.434, 2.932, 5.528], [6.808, 10.142, 9.817], [5.918, 7.465, 7.005], [4.088, 4.281, 7.627], [10.306, 6.548, 5.234], [8.225, 8.461, 14.69], [8.363, 1.619, 7.578], [0.286, 5.98, 8.372], [5.882, 1.034, 11.905], [2.669, 10.062, 6.078], [7.653, 3.677, 10.562], [9.507, 0.617, 8.2], [7.537, 9.067, 8.833], [5.611, 6.534, 8.298], [2.092, 7.518, 6.064], [8.942, 9.605, 8.305], [4.738, 3.371, 6.43], [9.35, 5.46, 12.547], [9.727, 0.921, 9.764], [7.131, 2.637, 7.967], [1.788, 3.089, 7.49], [7.996, 4.608, 14.619], [5.706, 2.26, 7.201], [6.842, 6.506, 6.068], [5.321, 5.194, 14.274], [4.184, 10.473, 9.95], [0.55, 0.885, 10.653], [6.572, 5.214, 15.222], [5.228, 6.644, 10.895], [1.36, 4.729, 11.591], [3.107, 8.2, 10.702], [5.366, 9.034, 11.804], [1.523, 10.162, 10.221], [1.01, 9.961, 15.41], [7.458, 8.139, 16.009], [1.808, 2.898, 5.852], [3.081, 8.616, 6.712], [6.203, 8.14, 19.566], [2.588, 9.156, 23.807], [2.042, 3.49, 16.746], [6.089, 9.154, 23.803], [4.203, 8.416, 18.062], [0.84, 7.033, 19.677], [9.489, 8.13, 19.778], [4.34, 2.756, 23.369], [4.413, 3.184, 18.225], [4.346, 1.779, 19.68], [0.99, 0.94, 17.95], [2.346, 9.656, 16.306], [4.342, 4.226, 21.978], [7.841, 4.225, 21.987], [6.078, 4.298, 18.502], [2.598, 6.713, 23.752], [2.642, 5.643, 20.104], [0.838, 4.229, 21.99], [7.838, 2.752, 23.374], [2.596, 8.142, 19.92], [7.775, 0.218, 18.191], [9.588, 6.712, 23.758], [4.314, 7.027, 19.634], [0.847, 1.693, 19.789], [9.743, 2.912, 19.669], [6.73, 6.658, 15.937], [0.806, 5.494, 18.239], [2.592, 3.904, 23.799], [7.843, 1.5, 21.788], [5.926, 9.672, 18.239], [4.347, 6.754, 21.793], [0.831, 1.503, 21.792], [7.892, 5.524, 18.246], [6.092, 5.343, 22.275], [0.836, 9.474, 21.993], [7.842, 6.752, 21.796], [6.132, 2.872, 20.0], [4.337, 9.474, 21.986], [9.587, 3.903, 23.807], [9.549, 4.427, 18.399], [2.737, 4.401, 18.33], [4.34, 8.005, 23.38], [2.596, 9.629, 18.353], [0.838, 8.008, 23.387], [9.589, 5.344, 22.283], [2.547, 0.368, 20.11], [6.09, 1.46, 23.739], [7.839, 8.004, 23.383], [4.338, 1.499, 21.787], [9.647, 0.343, 20.032], [7.841, 9.472, 21.989], [6.09, 6.71, 23.753], [9.572, 9.571, 18.168], [0.837, 2.756, 23.377], [6.062, 0.368, 20.107], [6.09, 10.588, 22.27], [0.841, 6.755, 21.801], [9.587, 9.155, 23.811], [2.587, 10.591, 22.276], [6.086, 3.902, 23.8], [7.876, 6.966, 19.662], [4.342, 0.45, 18.165], [2.424, 2.938, 19.709], [9.589, 5.613, 20.168], [2.587, 1.464, 23.744], [9.587, 10.592, 22.277], [7.81, 1.608, 19.665], [2.592, 5.345, 22.277], [4.337, 5.712, 18.049], [9.585, 1.461, 23.75], [0.172, 0.715, 12.213], [6.049, 5.637, 20.118], [9.742, 3.189, 16.664], [6.405, 4.104, 16.418], [1.12, 1.174, 14.987], [0.819, 2.202, 16.524], [10.143, 4.884, 10.998], [9.22, 3.558, 10.247], [8.225, 8.154, 17.51], [7.906, 2.788, 16.221], [7.717, 2.952, 18.126], [1.019, 7.483, 12.301], [4.083, 7.488, 15.444], [8.182, 10.561, 13.389], [5.115, 2.659, 13.675], [0.852, 8.535, 18.242], [9.865, 3.041, 13.571], [7.267, 1.718, 14.997], [3.607, 7.324, 13.005], [0.863, 2.013, 13.32]]}, "run_times": ["melt and quench of 2 cells with the learned potential PET-MAD, 64 runs (162 atoms): 2,363 to 5,085 s each on 4 vCPUs (AMD EPYC, Intel Xeon).", "r²SCAN relaxation, 128 runs (162 atoms): 105 to 721 s each on 16 vCPUs (AMD EPYC, Intel Xeon).", "HSE06 single point, 4 runs (162 atoms): 420 to 1,134 s each on 16 vCPUs (AMD EPYC, Intel Xeon)."]}